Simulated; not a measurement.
{"formula": "Hf6SnSb", "space_group": "Pm-3", "property": "relaxed structure and formation energy", "method": {"name": "r²SCAN", "program": "dft", "known_error": "On alloys and other crystals with few anions or none in our tests, it missed measured formation enthalpies by 0.05 eV per atom and volumes by 1.5% on average. Its competing phases and elements may have used any of our builds. Put on one zero, their energies agreed within 0.13 meV per atom in nine of ten, but about one magnetic run in fifty ended in another state."}, "notes": ["A learned potential took the relaxation's first steps, and DFT finished it. No distortion of lower symmetry was looked for, except any that an order of spins or orbitals brings, so the crystal may be unstable against one.", "The values with spin–orbit coupling rest on a further run, with no atom moved. All the others leave it out.", "The hull is built from a list of measured and predicted phases of these elements, in the same method. Most of those were relaxed by a learned potential and then loosely by DFT, which in a few left the potential's cell as it was.", "In our tests the cohesive energies of 22 transition metals missed by 0.4 eV per atom on average, and a compound carries its elements' errors in proportion.", "The states at the Fermi level are averaged over about 0.1 eV.", "The formation energy is relative to hcp Hf, grey Sn and rhombohedral Sb.", "Our list of phases has no other structure of this formula, so none was compared.", "r²SCAN puts grey tin, the reference for Sn, about 0.1 eV per atom too far below white tin, the metal (against the real difference in Mehl et al., arXiv:2010.07168). So a metal's formation energy can be about 0.1 eV too high for each Sn atom, as our fit to measured intermetallics also finds, with a wide scatter. That changes its energy above the hull only where elemental Sn is a competing phase."], "structure": {"cell": {"a": 5.56}, "sites": [["Hf", "6f", 0.2492, 0, 0.5], ["Sn", "1a", 0, 0, 0], ["Sb", "1b", 0.5, 0.5, 0.5]], "relaxed_in": "r²SCAN", "before_relaxation": {"source": "a calculated one from the Alexandria database", "space_group": "Pm-3", "cell": {"a": 5.581}, "sites": [["Hf", "6f", 0.2494, 0, 0.5], ["Sn", "1a", 0, 0, 0], ["Sb", "1b", 0.5, 0.5, 0.5]]}}, "values": {"formation_energy_eV_per_atom": -0.267, "energy_above_hull_meV_per_atom": 97, "cohesive_energy_eV_per_atom": 5.76, "band_gap_eV": 0.0, "states_at_fermi_level_per_eV_per_atom": 1.17, "unenhanced_sommerfeld_coefficient_mJ_per_K2_per_mol_of_atoms": 2.76, "density_g_per_cm3": 12.67, "volume_Å3_per_atom": 21.48, "magnetic_order": "none", "formation_energy_with_spin_orbit_eV_per_atom": -0.266, "band_gap_with_spin_orbit_eV": 0.0, "states_at_fermi_level_with_spin_orbit_per_eV_per_atom": 1.18, "dimensions_of_bonding": 3, "is_polar": false, "nearest_neighbours_Å": {"Hf–Hf": 2.77, "Hf–Sb": 3.11, "Hf–Sn": 3.11}, "neighbours": {"Hf": "10 Hf (1 at 2.77, 1 at 2.79 and 8 at 3.40 Å), 2 Sn at 3.11 Å and 2 Sb at 3.11 Å", "Sn": "12 Hf at 3.11 Å [icosahedron]", "Sb": "12 Hf at 3.11 Å [icosahedron]"}, "lowest_mixture_of_other_formulas": [{"formula": "Hf3Sb", "space_group": "I-4", "share_of_atoms": 0.5, "formation_energy_eV_per_atom": -0.439, "structure_is_from": "the Materials Project"}, {"formula": "Hf5Sn3", "space_group": "P6_3/mcm", "share_of_atoms": 0.333, "formation_energy_eV_per_atom": -0.433, "structure_is_from": "the Materials Project"}, {"formula": "Hf", "share_of_atoms": 0.167}], "energy_above_that_mixture_meV_per_atom": 97}, "notes_on_the_results": {"notes": ["No lower state came from starting with parallel or opposed spins."]}, "run_times": {"relaxation_and_ground_state": ["The learned potential PET-MAD, first guess at the structure, which DFT may not use (8 atoms): 9 s on 4 vCPUs (AMD EPYC).", "r²SCAN single point, 11 runs (8 atoms): from 8 s (250 k-points, light settings) to 46 s (250 k-points, spin-polarised, light settings) on 4 vCPUs (Intel Xeon), summing to 3.8 min.", "r²SCAN single point, 6 runs (16 atoms, spin-polarised, light settings): from 11 s (5×5×5 k-mesh) to 36 s (128 k-points) on 16 vCPUs (Intel Xeon), summing to 2.0 min.", "r²SCAN relaxation (8 atoms, 250 k-points, 4 steps): 23 s on 4 vCPUs (Intel Xeon).", "r²SCAN single point with band energies (8 atoms, 250 k-points, bands at 98 k-points): 30 s on 4 vCPUs (Intel Xeon).", "r²SCAN single point with density of states (8 atoms, 108 k-points, 864-point k-mesh for the density of states): 11 s on 4 vCPUs (Intel Xeon).", "r²SCAN+SOC single point with density of states (8 atoms, 108 k-points, 864-point k-mesh for the density of states): 20 s on 16 vCPUs (Intel Xeon).", "Together these used 58 vCPU-minutes."]}}